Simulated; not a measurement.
{"formula": "RbKGeS3", "space_group": "C2/m", "property": "Bader charges", "method": {"name": "r²SCAN+rVV10, with Bader's analysis of the density", "program": "our DFT code", "known_error": "In our tests on over 100 crystals, our DFT code's and VASP's mean charges of an element differed by 0.01 e in the median, and by about 0.3 e at most, in perchlorates, where our DFT code's match a calculation with all the electrons."}, "notes": ["Sites are numbered by element in the order of the structure's list, and are given only where an element's atoms differ by 0.05 e or more.", "A Bader charge is not an oxidation state: in a salt it's usually smaller, and in an alloy it also counts how the atoms share the space.", "Our own script averages the atoms' charges, and gives any maximum of the density on a bond between two like atoms of a non-metal or metalloid to those atoms.", "The remaining notes are on the crystal's structure and ground state.", "The gap in r²SCAN+rVV10 is typically 20 to 30% too narrow, by our tests."], "values": {"mean_charges_e": {"Rb": 0.83, "K": 0.83, "Ge": 1.42, "S": -1.03}, "charges_of_unlike_sites_e": {"S1": -0.95, "S2": -1.05, "S3": -1.07}, "mean_basin_volumes_Å3": {"Rb": 28.9, "K": 21.6, "Ge": 13.2, "S": 36.0}}, "structure": {"cell": {"a": 13.223, "b": 6.763, "c": 9.524, "beta": 126.29}, "sites": [["Rb", "4i", 0.1939, 0, 0.8168], ["K", "4i", 0.4177, 0, 0.6359], ["Ge", "4i", 0.124, 0, 0.1902], ["S", "4g", 0, 0.2485, 0], ["S", "4i", 0.1192, 0, 0.4123], ["S", "4i", 0.3048, 0, 0.2364]], "relaxed_in": "r²SCAN+rVV10", "starting_structure": "a calculated one from the Open Quantum Materials Database"}, "ground_state": {"method": "r²SCAN+rVV10", "program": "our DFT code", "energy_above_hull_meV_per_atom": 0, "magnetic_order": "none"}, "notes_on_the_results": {"notes": ["The remaining notes are on the crystal's structure and ground state.", "The crystal's relaxation began in space group P-1 with 12 atoms in the primitive cell, and ended within 0.03 Å of the higher symmetry of space group C2/m."]}, "run_times": {"this_property": ["Our DFT code, r²SCAN+rVV10 single point with Bader charges (12 atoms, 120 k-points): 10 s on 16 vCPUs (AMD EPYC)."]}}